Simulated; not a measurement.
{"material": "amorphous SiO₂/largely crystalline HfO₂ with an oxide layer of 75% Ba and 25% Ca", "family": "dipole layers between amorphous silica and largely crystalline hafnia", "design": {"dopant": "Ca", "codopant": "Ba", "share": 75}, "added_cations_1e14_per_cm2": {"Ba": 5.44, "Ca": 1.81}, "method": "Learned potentials made this structure. NEP89 quenched the two films, and PET-MAD relaxed them, and then, with every mass set to 25 u, melted the middle of the stack at 5000 K, held it at 3200 K for 4.5 ps, cooled it to 1400 K in 9 ps and then to 100 K, and relaxed it. r²SCAN at 500 eV (PAW, Γ point, dipole correction) then relaxed it for up to 12 steps, towards 0.12 eV/Å. Atoms tagged 0 stayed where the potentials put them, and those tagged 2 moved as one body. The undoped stacks' and crystalline oxides' values were calculated beforehand in the DFT code, with the same PAW files. A threshold shift is the vacuum step of a blank, which is the same stack with a layer of HfO₂, less this stack's.", "check_against_measurements": "This method missed its check: for six elements, differences between mean shifts were 0.32 V off, where 0.25 was allowed and predicting no change gives 0.44. That supports a large change's direction, and not its size. The other quantities are unchecked. No measured shift was compared for Ba. No measured shift was compared for Ca.", "limits": "There is no silicon channel, gate metal or fixed charge, and the layer was put at the interface by hand. The potentials have no explicit long-range electrostatics. PET-MAD's energies favour large dipoles more than r²SCAN's do, so it probably exaggerates differences between layers. The slab's free faces can set its gap. The melt's height is fixed by an assumed volume for each oxide, which the added thickness mostly repeats.", "note": "This is one small glass. Its step scatters from glass to glass by 0.6 to 1.2 V, depending on the layer, so only the mean of many is a prediction. A state's shares are as the DFT code divides it among the atoms, and another division would give other shares.", "zero_of_the_shifts": "The blank only adds HfO₂ to HfO₂, which should shift nothing, yet its vacuum step lies 0.26 ± 0.05 V from that of the stack with no layer, for an unknown cause. So the zero of these shifts is unsure by about that much, and those from the blank were mostly more negative than the measured ones.", "threshold_shift_of_all_cells_V": {"mean": -1.33, "standard_error": 0.085, "cells": 128, "mean_from_the_stack_with_no_layer": -1.065}, "r2SCAN": {"vacuum_step_hafnia_less_silica_eV": -0.634, "slab_gap_eV": 4.201, "highest_filled_state_shares": {"Si": 0.0, "O": 0.93, "Hf": 0.03, "Ba": 0.03, "Ca": 0.01}, "lowest_empty_state_shares": {"Si": 0.05, "O": 0.57, "Hf": 0.11, "Ba": 0.15, "Ca": 0.11}, "threshold_shift_V": -0.839, "largest_force_left_eV_per_angstrom": 0.087, "dopants": {"Ba": {"effective_coordination_number": 5.3, "oxygen_bond_angstrom": 2.709, "share_of_its_oxygens_on_Si": 0.4, "share_of_its_oxygens_on_Hf": 0.64}, "Ca": {"effective_coordination_number": 4.56, "oxygen_bond_angstrom": 2.321, "share_of_its_oxygens_on_Si": 0.67, "share_of_its_oxygens_on_Hf": 0.33}}, "Si_O_Si_bridges": 43, "oxygens_on_one_Si": 10, "O_O_bonds": 0}, "structure_from_the_learned_potentials": {"cell_angstrom": [10.5, 10.5, 29.0], "elements": "Si Si O O O O O Si O O Si O O O Si O O O Si O O Si Si O O O O Si O O O O Si O Si O Si O Si O O O O O Si O Si Si Si O O Si Si O O O O O O Si O O O O O Si O Si Si O Si O O O O Hf O Hf Hf Hf O O O O O O Hf Hf Hf O O O Hf Hf Hf O O O O O Hf O O O O Hf Hf O O Hf O Hf O O O Hf Hf O O O Hf Hf O O Hf O Hf Hf O Hf O Hf O O O O O O O O O O O O Ba O Ba O O O Ba Ba Ca O O O Ca O Ba Ba", "tags": "0001110101000000110010010001101100011110110111111000000001011011000101102221221221121121121221121121222211112222121212121211112221221111111122221111111111111111", "positions_angstrom": [[7.484, 8.54, 6.115], [7.099, 0.85, 6.103], [1.597, 6.34, 5.772], [5.001, 0.123, 11.739], [5.461, 4.006, 11.826], [0.043, 8.381, 10.788], [4.735, 9.194, 8.781], [1.593, 7.981, 11.028], [6.748, 2.186, 5.237], [8.502, 9.559, 11.722], [2.865, 2.581, 6.24], [6.34, 3.605, 7.347], [8.898, 7.745, 6.161], [1.711, 3.65, 5.803], [1.023, 4.974, 6.414], [5.766, 0.5, 7.003], [1.242, 3.676, 14.545], [0.085, 5.162, 12.643], [5.43, 6.338, 5.878], [4.28, 2.982, 5.6], [6.924, 1.984, 11.397], [6.027, 9.98, 8.253], [9.657, 0.68, 7.933], [8.14, 4.28, 11.997], [5.428, 6.012, 7.493], [2.886, 7.628, 7.729], [1.308, 4.886, 8.016], [4.992, 5.036, 10.641], [1.649, 6.538, 10.23], [9.919, 5.189, 6.222], [6.597, 0.231, 9.557], [10.234, 2.912, 11.295], [6.574, 5.019, 8.13], [10.076, 2.051, 8.728], [5.82, 3.424, 5.806], [1.994, 2.236, 10.153], [5.781, 1.058, 10.708], [0.805, 1.084, 15.075], [0.583, 5.159, 14.238], [6.456, 7.503, 5.449], [4.571, 1.85, 9.913], [9.955, 5.146, 10.075], [7.07, 8.876, 7.663], [1.813, 6.192, 14.429], [6.853, 3.299, 12.368], [6.332, 5.001, 9.697], [9.689, 4.416, 11.517], [1.954, 2.208, 14.829], [9.657, 9.745, 10.653], [3.097, 2.569, 7.839], [2.08, 8.963, 5.643], [1.762, 10.338, 6.474], [2.645, 7.499, 6.125], [8.332, 1.097, 7.123], [2.472, 10.2, 7.917], [7.482, 9.965, 5.303], [10.321, 6.966, 8.173], [2.588, 8.956, 10.148], [4.007, 6.961, 5.435], [0.597, 5.888, 9.156], [2.027, 8.429, 12.512], [2.395, 1.121, 5.719], [9.357, 10.043, 9.059], [3.738, 4.297, 9.853], [0.201, 0.15, 6.803], [9.241, 6.435, 7.052], [7.943, 5.784, 7.743], [0.372, 1.951, 10.19], [3.154, 8.936, 8.651], [0.304, 0.471, 10.903], [3.363, 2.785, 9.401], [5.884, 4.93, 5.151], [5.532, 4.019, 21.833], [5.534, 7.519, 21.826], [8.059, 0.525, 22.027], [0.197, 7.634, 19.624], [8.056, 7.523, 22.024], [4.275, 0.519, 23.41], [5.486, 0.344, 19.641], [9.525, 4.021, 23.422], [2.805, 7.516, 22.017], [8.973, 9.615, 16.3], [9.855, 5.668, 15.101], [0.285, 0.532, 21.829], [3.656, 8.786, 16.765], [1.458, 7.862, 18.107], [4.277, 4.017, 23.416], [7.943, 2.394, 18.539], [2.742, 9.416, 18.373], [5.565, 2.271, 23.79], [4.526, 6.024, 18.949], [0.281, 4.019, 21.839], [9.525, 7.522, 23.411], [8.175, 9.182, 18.326], [0.056, 3.899, 19.701], [3.126, 2.265, 23.845], [1.506, 9.375, 20.183], [6.39, 3.654, 17.927], [0.317, 9.274, 23.773], [6.624, 0.461, 18.032], [1.694, 9.27, 22.306], [0.283, 7.518, 21.828], [2.809, 0.522, 22.02], [3.126, 9.267, 23.831], [6.733, 5.801, 20.221], [0.053, 0.528, 19.816], [5.461, 4.236, 19.563], [1.156, 0.498, 17.941], [8.376, 5.777, 23.844], [9.529, 0.523, 23.414], [5.536, 0.529, 21.831], [1.69, 2.269, 22.319], [8.611, 2.254, 16.564], [5.565, 9.27, 23.778], [3.703, 3.548, 19.007], [6.941, 5.771, 22.316], [2.466, 2.288, 18.221], [8.057, 4.022, 22.036], [4.29, 9.012, 19.63], [3.127, 5.772, 23.842], [5.653, 7.462, 19.64], [6.944, 9.274, 22.314], [9.38, 2.21, 20.115], [8.875, 4.21, 18.751], [5.59, 8.007, 15.865], [4.994, 9.31, 14.501], [4.274, 7.516, 23.406], [1.689, 5.766, 22.318], [8.378, 9.272, 23.842], [9.928, 0.813, 16.523], [0.316, 5.774, 23.79], [6.941, 2.273, 22.321], [3.814, 0.763, 18.572], [6.501, 7.961, 17.79], [9.475, 9.281, 19.961], [6.826, 9.272, 20.112], [6.452, 2.23, 20.122], [4.473, 6.489, 15.424], [1.47, 2.183, 20.134], [9.102, 0.574, 18.385], [8.378, 2.272, 23.849], [5.565, 5.77, 23.782], [0.317, 2.269, 23.793], [2.806, 4.018, 22.033], [6.105, 8.395, 12.239], [2.934, 1.84, 13.609], [3.936, 4.675, 13.758], [0.962, 5.752, 20.057], [0.988, 3.62, 17.948], [2.91, 2.416, 16.172], [2.57, 5.713, 17.347], [5.555, 1.293, 15.509], [2.777, 0.353, 11.904], [7.17, 7.504, 14.795], [6.55, 3.049, 13.907], [9.153, 7.405, 18.353], [2.887, 8.169, 14.604], [4.635, 6.379, 11.386], [9.424, 8.137, 14.091], [8.002, 5.474, 16.725]]}, "structure_after_r2SCAN": {"cell_angstrom": [10.5, 10.5, 29.0], "elements": "Si Si O O O O O Si O O Si O O O Si O O O Si O O Si Si O O O O Si O O O O Si O Si O Si O Si O O O O O Si O Si Si Si O O Si Si O O O O O O Si O O O O O Si O Si Si O Si O O O O Hf O Hf Hf Hf O O O O O O Hf Hf Hf O O O Hf Hf Hf O O O O O Hf O O O O Hf Hf O O Hf O Hf O O O Hf Hf O O O Hf Hf O O Hf O Hf Hf O Hf O Hf O O O O O O O O O O O O Ba O Ba O O O Ba Ba Ca O O O Ca O Ba Ba", "tags": "0001110101000000110010010001101100011110110111111000000001011011000101102221221221121121121221121121222211112222121212121211112221221111111122221111111111111111", "positions_angstrom": [[7.484, 8.54, 6.115], [7.099, 0.85, 6.103], [1.597, 6.34, 5.772], [5.012, 0.103, 11.724], [5.418, 4.099, 11.797], [0.008, 8.331, 10.663], [4.735, 9.194, 8.781], [1.534, 7.906, 10.97], [6.748, 2.186, 5.237], [8.522, 9.554, 11.687], [2.865, 2.581, 6.24], [6.34, 3.605, 7.347], [8.898, 7.745, 6.161], [1.711, 3.65, 5.803], [1.023, 4.974, 6.414], [5.766, 0.5, 7.003], [1.097, 3.417, 14.278], [0.024, 5.138, 12.52], [5.43, 6.338, 5.878], [4.28, 2.982, 5.6], [6.858, 2.033, 11.375], [6.027, 9.98, 8.253], [9.657, 0.68, 7.933], [8.082, 4.296, 11.954], [5.428, 6.012, 7.493], [2.886, 7.628, 7.729], [1.308, 4.886, 8.016], [4.942, 5.084, 10.579], [1.605, 6.454, 10.222], [9.919, 5.189, 6.222], [6.592, 0.245, 9.548], [10.146, 2.85, 11.273], [6.574, 5.019, 8.13], [10.076, 2.051, 8.728], [5.82, 3.424, 5.806], [1.968, 2.268, 10.153], [5.755, 1.06, 10.697], [0.688, 0.834, 14.813], [0.5, 4.935, 14.102], [6.456, 7.503, 5.449], [4.538, 1.83, 9.903], [9.886, 5.08, 9.989], [7.07, 8.876, 7.663], [1.753, 5.917, 14.34], [6.782, 3.348, 12.338], [6.321, 4.997, 9.688], [9.617, 4.363, 11.433], [1.823, 1.971, 14.615], [9.662, 9.722, 10.609], [3.097, 2.569, 7.839], [2.08, 8.963, 5.643], [1.762, 10.338, 6.474], [2.645, 7.499, 6.125], [8.332, 1.097, 7.123], [2.472, 10.2, 7.917], [7.482, 9.965, 5.303], [10.321, 6.966, 8.173], [2.569, 8.888, 10.137], [4.007, 6.961, 5.435], [0.556, 5.848, 9.138], [1.884, 8.336, 12.466], [2.395, 1.121, 5.719], [9.337, 10.031, 9.027], [3.719, 4.293, 9.81], [0.201, 0.15, 6.803], [9.241, 6.435, 7.052], [7.943, 5.784, 7.743], [0.367, 1.928, 10.187], [3.154, 8.936, 8.651], [0.33, 0.426, 10.849], [3.342, 2.779, 9.401], [5.884, 4.93, 5.151], [5.308, 3.622, 21.488], [5.31, 7.123, 21.481], [7.835, 0.129, 21.682], [0.015, 7.263, 19.258], [7.832, 7.127, 21.679], [4.051, 0.123, 23.065], [5.303, -0.056, 19.309], [9.301, 3.625, 23.077], [2.581, 7.12, 21.672], [8.858, 9.282, 15.967], [9.782, 5.38, 14.999], [0.06, 0.136, 21.484], [3.566, 8.556, 16.486], [1.296, 7.516, 17.751], [4.052, 3.621, 23.071], [7.728, 2.009, 18.204], [2.566, 9.078, 18.065], [5.341, 1.875, 23.445], [4.373, 5.646, 18.553], [0.057, 3.623, 21.494], [9.301, 7.126, 23.066], [8.015, 8.8, 17.992], [-0.211, 3.525, 19.357], [2.902, 1.869, 23.5], [1.3, 8.998, 19.843], [6.109, 3.198, 17.559], [0.093, 8.878, 23.428], [6.421, 0.045, 17.676], [1.469, 8.874, 21.961], [0.059, 7.122, 21.484], [2.585, 0.126, 21.675], [2.902, 8.871, 23.486], [6.522, 5.401, 19.88], [-0.15, 0.152, 19.479], [5.252, 3.852, 19.223], [0.978, 0.133, 17.616], [8.151, 5.381, 23.499], [9.304, 0.127, 23.069], [5.312, 0.133, 21.486], [1.465, 1.873, 21.974], [8.372, 1.874, 16.212], [5.341, 8.874, 23.433], [3.44, 3.238, 18.774], [6.717, 5.375, 21.97], [2.269, 1.933, 17.974], [7.833, 3.626, 21.691], [4.105, 8.627, 19.305], [2.903, 5.376, 23.497], [5.468, 7.074, 19.302], [6.72, 8.878, 21.969], [9.152, 1.83, 19.78], [8.607, 3.837, 18.397], [5.51, 7.752, 15.575], [4.876, 9.061, 14.229], [4.05, 7.12, 23.06], [1.465, 5.37, 21.973], [8.154, 8.876, 23.497], [9.758, 0.496, 16.205], [0.092, 5.378, 23.445], [6.717, 1.877, 21.976], [3.619, 0.428, 18.315], [6.36, 7.58, 17.48], [9.282, 8.903, 19.612], [6.646, 8.879, 19.772], [6.25, 1.837, 19.776], [4.402, 6.23, 15.213], [1.244, 1.804, 19.816], [8.91, 0.22, 18.044], [8.153, 1.876, 23.504], [5.341, 5.374, 23.437], [0.093, 1.873, 23.448], [2.582, 3.622, 21.688], [6.129, 8.322, 12.051], [2.876, 1.665, 13.443], [3.83, 4.347, 13.73], [0.739, 5.364, 19.67], [0.716, 3.178, 17.624], [2.766, 2.208, 15.952], [2.326, 5.312, 17.102], [5.439, 1.069, 15.292], [2.779, 0.15, 11.867], [7.062, 7.239, 14.47], [6.46, 3.106, 13.876], [8.997, 7.032, 17.976], [2.803, 7.889, 14.448], [4.544, 6.467, 11.194], [9.395, 7.816, 13.894], [7.708, 5.014, 16.289]]}, "run_times": ["melt and quench of 2 cells with the learned potential PET-MAD, 64 runs (160 atoms): 2,040 to 4,809 s each on 4 vCPUs (AMD EPYC, Intel Xeon).", "r²SCAN relaxation, 128 runs (160 atoms): 93 to 1,182 s each on 16 vCPUs (AMD EPYC, Intel Xeon).", "HSE06 single point, 4 runs (160 atoms): 399 to 710 s each on 16 vCPUs (AMD EPYC, Intel Xeon)."]}